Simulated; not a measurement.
{"fragment": "cyclo[C(CCH2)CCHCHCH]", "formula": "C7H5", "face": "NiAl(110)", "about": "Part of a network of reactions for the thermal atomic layer deposition of NiAl on itself. The slab was cut from the crystal at rev-vdW-DF2's lattice (a = 2.881 Å), and is 6.2 Å thick, with its lowest 50% of atoms held and Al and Ni outermost. In rev-vdW-DF2 it had the lowest surface energy of 8 endings of 5 low-index faces that aren't polar, each in its smallest cell, at chemical potentials midway between those of the film's equilibria with its two neighbouring solids. In rev-vdW-DF2's tests of this slab with Cl, CO and an adatom, a finer k-mesh than the energies' moved an energy of adsorption by up to 0.02 eV (1.2%), a wider cell (where the site was the same) by 0.01 eV (1.1%), and more held layers by 0.04 eV (2.9%), where the percentages are of those energies' mean size.", "method": "Plane-wave PAW DFT. rev-vdW-DF2 made the structures and vibrations, from starts that learned potentials proposed, and r²SCAN+rVV10, optB88-vdW and RPBE are single points on those structures. optB88-vdW is close kin to rev-vdW-DF2, so their agreement shows little, and RPBE has no dispersion, so it binds large fragments too weakly. A star marks what is adsorbed. Each fragment is alone in its cell on a clean face, where a film that grows is crowded and rough. Energies are electronic, with no zero-point energy unless they say so. The slab is Al32Ni32, with its lowest 32 atoms held, in a cell of 0.94 nm² by 22.5 Å, with a dipole correction. Its k-mesh is 2×2 shifted for structures and 3×3 for energies, which are extrapolated from a Gaussian smearing of 0.2 eV. Each energy had a search for lower electronic states. rev-vdW-DF2's also tested for a magnet, and the other methods have spin only where it found one. Free molecules and solids were relaxed in rev-vdW-DF2 too, in cells and meshes of their own, and each method has one cutoff for them and the slab. Atoms count as bonded within 1.22 times the sum of their covalent radii plus 0.1 Å, and hollows of different stacking aren't told apart. Wavenumbers are with the slab held still, so by the reduced mass the stretch of a bond to one of its atoms is too low, by up to about half where that atom is much the lighter.", "search": "The learned potential PET-MAD relaxed 112 starts, which were made by docking it at random sites. It then tried 96 changes to the lowest. Another learned potential relaxed 144 more starts. DFT relaxed 5 of the proposed structures.", "known_errors": ["Against 9 binding energies of H, O and small molecules on Ru, Rh and Ir, derived from measurements, the mean absolute error was 0.33 eV (29% of the mean size) in rev-vdW-DF2, 0.49 (43%) in r²SCAN+rVV10, 0.33 (29%) in optB88-vdW and 0.29 (25%) in RPBE. In rev-vdW-DF2, all of them were too strong. RPBE's error is mostly that of NH₃ and two alkanes, which it binds too weakly or not at all. In rev-vdW-DF2, 7 differences between them of over 0.2 eV (0.61 on average) were 25% off, and 100% had the right sign. So rev-vdW-DF2 missed our pass mark (0.2 eV and 25%, with differences under 50% off and 85% right in sign). Trends between faces are barely tested. No measured case had a halogen, a precursor or a large ligand, or was on Mo or a compound.", "A random 75 early fragments were searched again, about three times as hard and from another seed. In rev-vdW-DF2 that found a state over 0.1 eV lower (3% of a mean formation energy) in 6 of them, by at most 0.8 eV. The larger ones among them had had about 50 to 65 starts on PET-MAD, where later ones have 112."], "first_starts_that_became_something_else_on_PET-MAD": {"[C]1[CH2][C]2[CH][CH][CH][C]12*": 1}, "formation_energy_eV": {"reaction": "7 CH4(g) → cyclo[C(CCH2)CCHCHCH]* + 11.5 H2(g)", "rev-vdW-DF2": 8.44, "r²SCAN+rVV10": 9.36, "optB88-vdW": 8.43, "RPBE": 10.77, "range": "2.34 eV, 25% of their mean size (0.93 eV without RPBE)", "signs": "agree"}, "in_rev-vdW-DF2": {"bonded": "C to 1 Ni (×3); C to 1 Al and 1 Ni; C to 1 Al and 2 Ni", "bonds_to_the_slab_Å": {"C1–Ni(s)": [2.07], "C4–Al(s)": [2.01], "C4–Ni(s)": [2.31], "C5–Ni(s)": [2.05], "C6–Al(s)": [1.97], "C6–Ni(s)": [2.33, 2.33], "C7–Ni(s)": [2.18]}, "own_bonds_Å": {"C1–C4": 1.43, "C4–C5": 1.46, "C5–C6": 1.47, "C6–C7": 1.45, "C7–C9": 1.45, "C5–C11": 1.46, "C9–C11": 1.38}, "bader_charge_e": -1.92, "bader_charges_e": {"C1": -0.16, "C4": -0.68, "C5": -0.12, "C6": -0.75, "C7": -0.15, "C9": -0.1, "C11": -0.1}, "work_function_eV": {"clean": 4.89, "with_it": 4.48}, "d_band_centre_of_the_bonded_atoms_when_clean_eV": -1.53, "largest_move_of_a_slab_atom_Å": 0.21, "wavenumbers_cm-1": "90 101 187 204 244 275 322 348 450 483 578 631 669 681 699 740 811 861 885 910 1012 1042 1056 1095 1150 1200 1271 1290 1356 1428 1441 2965 3042 3087 3105 3122", "poses_and_their_eV_above_it_on_the_structures_mesh": [["C to 1 Ni (×3); C to 1 Al and 1 Ni; C to 1 Al and 2 Ni", 0.0], ["C to 1 Ni (×2); C to 2 Al and 1 Ni; C to 1 Al; C to 1 Al and 1 Ni", 0.14], ["C to 1 Al (×2); C to 2 Al and 1 Ni; C to 1 Ni; C to 1 Al and 1 Ni", 0.2], ["C to 1 Ni (×2); C to 1 Al and 2 Ni; C to 1 Al; C to 2 Al and 1 Ni", 0.23]], "structure_Å": "C1 0.00 0.00 1.96; H2 -0.75 0.50 2.59; H3 1.02 0.25 2.28; C4 -0.25 -1.33 1.49; C5 -1.47 -2.05 1.79; C6 -1.68 -3.46 1.44; C7 -2.92 -3.86 2.06; H8 -3.16 -4.89 2.34; C9 -3.46 -2.72 2.76; H10 -4.38 -2.72 3.35; C11 -2.61 -1.64 2.61; H12 -2.75 -0.66 3.06; Ni(s) 0.01 0.46 -0.06; Al(s) 1.04 -2.05 0.12; Ni(s) -1.71 -1.82 -0.23; Al(s) -0.59 -4.41 0.10; Ni(s) -3.29 -4.20 -0.06"}, "run_times": ["a search for a fragment's poses with the learned potential PET-MAD (76 atoms): 757 s on 16 vCPUs (AMD EPYC).", "relaxations with a learned potential, and not DFT (76 atoms): 33 s on one shared H100.", "rev-vdW-DF2 relaxation of a slab, 6 runs (64 to 76 atoms): 23 to 160 s each on 16 vCPUs (AMD EPYC).", "rev-vdW-DF2 single point on a slab, with a search for lower electronic states, 3 runs (64 to 76 atoms): 11 to 204 s each on 16 vCPUs (AMD EPYC).", "r²SCAN+rVV10 single point on a slab, with a search for lower electronic states, 2 runs (64 to 76 atoms): 71 to 100 s each on 16 vCPUs (AMD EPYC).", "optB88-vdW single point on a slab, with a search for lower electronic states, 2 runs (64 to 76 atoms): 18 to 49 s each on 16 vCPUs (AMD EPYC).", "RPBE single point on a slab, with a search for lower electronic states, 2 runs (64 to 76 atoms): 17 to 38 s each on 16 vCPUs (AMD EPYC).", "rev-vdW-DF2 force constants of an adsorbate by finite differences in the DFT code, 2 runs (76 atoms): 412 to 551 s each on 16 vCPUs (AMD EPYC)."]}